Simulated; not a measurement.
{"subject": "Segregation of F to the coincidence interface of Mo(110) with β-Si3N4(0001)", "series": ["Guests at the coincidence interface of Mo(110) with β-Si3N4(0001), in which the guest changes", "F at the interfaces of Mo (bcc), in which the other material or the faces that meet changes"], "method": "Plane-wave PAW r²SCAN, at a cutoff of 570 eV, with no spin–orbit coupling, zero-point energy or entropy. The periodic cell has 202 sites and one guest for every 1.05 nm² of the interface, 7.7 Å from its images. Its size is fixed, and its second interface, whose atoms are held, is 13.0 Å away across the Mo. The learned potential PET-MAD proposed forms at the interface from 120 starts. r²SCAN relaxed 7 of those forms, mostly the likeliest to be lowest. The perfect crystal, in a cell of 128 sites, was searched likewise. The starts had the guest both on sites and in holes, and an atom that it replaces goes to the perfect crystal. One of the forms at the interface came instead from our search for this guest's hops. A guest beside a vacancy wasn't tried, and a large one may lie lower there. Nor was it tried on the sites of the Si3N4 or inside that, where it may lie lower. Relaxations ran to 0.015 eV/Å, looser than the program's default, on 3 k-points with a Gaussian smearing of 0.25 eV. Each energy is a single point on 24 k-points, at a smearing of 0.15 eV, with a search for lower electronic states, extrapolated to no smearing. In those the program solves a few k-points and interpolates to the rest, which isn't its default, and the search's trials take a coarser mesh. The other cells' meshes are about as dense. The other methods are such single points on r²SCAN's lowest structures, scaled to their own volume of Mo: PBEsol (510 eV, lengths × 0.9932) and RPBE (510 eV, lengths × 1.008). Neighbours are an element's atoms up to 1.25 times as far as its nearest. A segregation energy is a form's energy less that of the guest's lowest form in the perfect crystal, so a negative one means that the interface binds it. Whether the guest would dissolve or precipitate isn't tested.", "known_errors": "In our tests on 6 cases at interfaces, twice the area moved the lowest segregation energy by 0.04 eV on average (8% of the mean size, and at most 0.11 eV), and the change in the work of separation by 0.07 eV on average (8% of the mean size, and at most 0.18 eV). Harder searches on other potentials found a form over 0.05 eV lower, in the bulk or at the interface, in none of 20 random cases, and on the faces in 4 of 20. None of those tests had a compound wire or SiO2. ", "lab_check": "Too few measurements could be compared to pass or fail our segregation energies at interfaces. Against the only one, a loosely measured enthalpy at Al's interface with Al₂O₃, r²SCAN bound the guest too weakly, by 57% of the measured size.", "clean_interface": {"method": "r²SCAN", "surface_cells_of_wire_and_partner": [15, 2], "angle_between_their_shortest_lattice_vectors_deg": 19.5, "wire_strain_percent": 0, "partner_principal_strains_percent": [3.6, 1.5], "wire_thickness_A": 13.0, "partner_thickness_A": 12.1, "wire_atoms_in_a_full_layer": 15, "wire_atoms_added_at_the_interface": 0, "wires_outer_layers": [{"atoms": 15, "spacing_from_the_partners_first_layer_A": 1.93}], "pairs_across_the_interface": {"Mo-N": {"shortest_A": 2.11, "within_2.7_A": {"pairs_per_nm2": 15.2, "mean_A": 2.3}}, "Mo-Si": {"shortest_A": 2.39, "within_3.18_A": {"pairs_per_nm2": 18.0, "mean_A": 2.68}}}, "work_of_separation_J_m2": 3.3, "parted_face": "The faces keep the interface's own arrangement or number of atoms, so they aren't both perfect.", "work_of_adhesion_against_a_perfect_face_J_m2": 3.16, "work_of_parting_one_layer_within_the_wire_J_m2": 5.85, "found_by": "learned potentials' searches over translations and the number of the wire's atoms, with the lowest forms relaxed in r²SCAN. The orientation and termination were chosen, and the interface was kept sharp."}, "doubts": ["Some of these results are doubtful; see the notes after them."], "in_the_perfect_crystal": [{"form": "in place of Mo", "r²SCAN": {"site_without_the_guest": {"neighbours": "14 Mo at a mean 2.91 Å", "Voronoi_volume_A3": 15.6}, "guest_off_that_site_A": 1.08, "guest_to_neighbours_A": {"Mo": [2.16, 2.32, 2.32, 2.33, 2.33]}, "guest_Voronoi_volume_A3": 14.8, "largest_move_of_the_host_A": 0.09, "guest_Bader_charge_e": -0.79}}, {"form": "interstitial", "r²SCAN": {"nearest_site_of_the_clean_cell_A": 1.76, "guest_to_neighbours_A": {"Mo": [2.03, 2.03, 2.03, 2.03]}, "guest_Voronoi_volume_A3": 11.0, "largest_move_of_the_host_A": 0.28, "guest_Bader_charge_e": -0.82, "above_the_lowest_eV": 0.34}}], "at_the_interface": [{"form": "interstitial, 1.2 Å from the plane, towards the Si3N4", "such_places_per_nm2": 0.95, "r²SCAN": {"nearest_site_of_the_clean_cell_A": 1.83, "guest_to_neighbours_A": {"Si": [1.71], "Mo": [2.33]}, "guest_Voronoi_volume_A3": 15.1, "largest_move_of_the_host_A": 0.16, "guest_Bader_charge_e": -0.87, "segregation_energy_eV": -4.49}}, {"form": "interstitial, 0.7 Å from the plane, towards the Si3N4", "such_places_per_nm2": 0.95, "r²SCAN": {"nearest_site_of_the_clean_cell_A": 2.11, "guest_to_neighbours_A": {"Mo": [2.07, 2.24], "Si": [2.56, 2.67, 3.01], "N": [2.62, 2.63, 2.77, 2.79, 3.15, 3.19]}, "guest_Voronoi_volume_A3": 15.2, "largest_move_of_the_host_A": 0.54, "guest_Bader_charge_e": -0.74, "segregation_energy_eV": -4.29}}, {"form": "interstitial, 0.4 Å from the plane, towards the Si3N4", "such_places_per_nm2": 0.95, "r²SCAN": {"nearest_site_of_the_clean_cell_A": 2.11, "guest_to_neighbours_A": {"Mo": [2.16, 2.18, 2.23], "N": [2.61, 2.72, 2.78, 3.01, 3.19], "Si": [2.69, 2.94, 3.0, 3.3, 3.3]}, "guest_Voronoi_volume_A3": 14.6, "largest_move_of_the_host_A": 0.17, "guest_Bader_charge_e": -0.75, "segregation_energy_eV": -4.02}}, {"form": "in place of Mo, on the plane", "such_places_per_nm2": 0.95, "r²SCAN": {"site_without_the_guest": {"neighbours": "1 Si at a mean 2.48 Å, 9 Mo at a mean 2.79 Å and 5 N at a mean 3.40 Å", "Voronoi_volume_A3": 15.3}, "guest_off_that_site_A": 1.11, "guest_to_neighbours_A": {"Si": [1.62]}, "guest_Voronoi_volume_A3": 15.9, "largest_move_of_the_host_A": 0.19, "guest_Bader_charge_e": -0.94, "segregation_energy_eV": -3.85}}, {"form": "interstitial, on the plane", "such_places_per_nm2": 0.95, "r²SCAN": {"nearest_site_of_the_clean_cell_A": 1.86, "guest_to_neighbours_A": {"Mo": [2.08, 2.11, 2.19], "N": [2.42, 2.55, 2.75, 2.98], "Si": [2.8, 2.93, 3.17, 3.18]}, "guest_Voronoi_volume_A3": 12.4, "largest_move_of_the_host_A": 0.36, "guest_Bader_charge_e": -0.76, "segregation_energy_eV": -3.77}}], "lowest_form": {"segregation_energy_eV": {"r²SCAN": -4.49, "PBEsol": -4.32, "RPBE": -4.16}, "agreement": "The methods agree on the sign. In r²SCAN, PBEsol and RPBE the interface binds the guest. They span 0.33 eV, or 7% of the largest."}, "cohesion": {"method": "The cell is parted between its two materials by 13 Å of vacuum, with a dipole correction, and relaxed. The change in the work of separation is the guest's energy on the faces less that in its lowest form at the interface (Rice and Wang's measure), so a positive one strengthens it and a negative one embrittles it. This is ideal brittle parting, with no plasticity, and it matters only as far as the guest gathers there. r²SCAN relaxed 7 of the potential's forms on the faces. The two materials stay joined at the cell's second interface.", "lab_check": "This sort missed its lab check, of the sign of a guest's effect on adhesion. With the guest in the lowest form that counted on either face, r²SCAN (in some cases r²SCAN+rVV10) had the right sign in 12 of 13 cases where it lowers a measured adhesion, and in 6 of 11 where it raises one (3 of 11 before we found values on oxides' faces unsound, and stopped counting them). With the guest kept on the wire's face those were 9 of 13 and 9 of 11. Most of the measurements are loose, and a bare face can be far more reactive than a real one.", "doubts": ["Some of these results are doubtful; see the notes after them."], "with_the_guest_on_the_face_of_the_wire": {"form": "added, 1.5 Å beyond the outermost plane of the face of Mo", "r²SCAN": {"guest_to_neighbours_A": {"Mo": [2.15, 2.28, 2.28]}, "largest_move_of_the_host_A": 0.09, "guest_Bader_charge_e": -0.75, "change_in_work_function_eV": 0.0, "segregation_energy_eV": -5.3}, "change_in_work_of_separation_eV_per_guest": {"r²SCAN": -0.8, "PBEsol": -0.92, "RPBE": -0.96}}, "with_the_guest_on_the_face_of_the_other_material": {"form": "added, 0.9 Å beyond the outermost plane of the face of Si3N4", "r²SCAN": {"guest_to_neighbours_A": {"Si": [1.57]}, "largest_move_of_the_host_A": 0.61, "guest_Bader_charge_e": -0.87, "change_in_work_function_eV": 0.47}}, "notes_on_the_results": {"doubts": ["So its faces are metastable, and the value of a guest that disturbs them is unsure by up to about 0.9 eV.", "The bare Si3N4 is rough and soft. "]}}, "structure": {"about": "The lowest form at the interface, relaxed in r²SCAN, in Å, from the guest outwards. The interface is normal to z.", "cell": [[0.0, 7.718, 0.0], [-13.643, 0.0, 0.0], [-1.589, -1.195, 25.086]], "atoms": "F 0.00 0.00 0.00; Si -1.11 -1.30 -0.14; Mo -0.89 0.15 -2.15; N 0.14 -2.48 0.06; N -2.30 0.93 -0.61; N -1.98 -1.07 1.30; N 2.37 -0.83 1.29; N 2.25 1.67 -0.37; Si 2.89 -0.04 -0.16; Si 1.37 -2.26 1.30; Mo 1.84 0.08 -2.33; Si -2.74 0.49 1.08; N 0.01 2.73 1.26; Si 1.75 2.47 1.13; Mo 0.19 -2.51 -2.24; N 0.35 -2.16 2.72; Mo 0.92 2.62 -2.15; N -2.18 1.32 2.55; Si -1.43 -1.99 2.66; Si -0.52 3.61 -0.13; Mo -1.92 2.56 -2.00; N 2.20 1.64 2.61; Si -1.08 2.69 2.60; Si 2.94 0.05 2.69; Mo -2.69 -2.43 -2.05; Mo -3.66 0.20 -2.03; Mo 2.82 -2.44 -2.13; N -2.21 -3.80 -0.37; N 2.43 -3.62 1.13; Mo -0.03 1.41 -4.34; N -4.48 0.26 1.02; N 4.63 0.21 -0.07; Mo 0.92 -1.21 -4.39; N -1.91 -1.14 4.11; Mo -1.83 -1.19 -4.30; N -0.10 2.65 4.05; Si -2.66 0.45 4.02; Si 1.35 -2.17 4.13; N 2.42 -0.77 4.14; N -2.13 -3.60 2.57; Mo 3.61 2.59 -2.14; Si 1.67 2.51 4.04; N -4.53 -2.28 -0.22; Mo 4.62 0.09 -2.32; N 4.65 -2.50 -0.21; Mo -2.73 1.34 -4.35; Mo 2.73 1.38 -4.41; N 4.69 0.24 2.68; Si -5.11 -1.38 1.14; Si -3.96 3.77 -0.22; Si 4.18 -3.40 1.18; N -4.47 3.01 1.25; Si 5.26 1.85 -0.14; N 4.88 2.72 1.29; N -4.64 -2.20 2.62; Mo -4.60 2.69 -2.36; Mo 3.65 -1.25 -4.39; Si 5.77 -1.14 -0.15; Si -5.57 1.65 1.11; N 2.39 -3.59 4.07; Mo -0.92 3.95 -4.34; N 4.67 -2.57 2.65; N 0.36 -2.13 5.56; N -4.42 0.26 4.02; N -2.14 1.28 5.48; Si -3.90 -3.81 2.63; Si -1.42 -1.99 5.56; Mo 1.85 3.91 -4.35; N 2.19 1.69 5.49; Si -1.08 2.69 5.49; Si 2.95 0.09 5.57; Si 5.40 1.85 2.70; Mo -5.50 -2.43 -2.07; Mo -4.56 -1.22 -4.30; Si 5.75 -1.18 2.69; Mo 5.49 -2.63 -2.18; Mo -0.91 0.08 -6.59; Mo -6.32 0.17 -2.10; Si -5.14 -1.36 4.06; N -4.40 3.08 4.08; Si 4.16 -3.41 4.09; N -6.64 1.58 -0.28; Mo 1.81 0.07 -6.61; Mo -3.62 3.96 -4.33; N -2.12 -3.61 5.52; N 4.92 2.72 4.13; Si -5.47 1.67 4.05; Mo 0.00 -2.51 -6.58; N -6.87 -1.22 1.26; Mo -5.47 1.31 -4.42; Mo 5.47 1.37 -4.41; Mo 0.91 2.65 -6.61; N -6.49 1.68 2.63; Mo 6.40 2.66 -2.23; N 4.71 0.27 5.60; Mo -1.82 2.66 -6.58; N -1.93 -1.17 7.01; N -0.07 2.69 6.92; Si 1.36 -2.12 6.98; Si -2.65 0.44 6.92; Mo 4.56 3.92 -4.40; N 2.43 -0.72 7.02; Mo -3.62 0.08 -6.58; Mo -2.72 -2.48 -6.57; N -4.65 -2.21 5.50; Si 1.69 2.57 6.90; Mo 2.72 -2.51 -6.61; N 4.69 -2.56 5.53; Si -3.88 -3.80 5.53; Mo 6.38 -1.23 -4.38; Si 5.43 1.88 5.57; Mo 3.64 2.64 -6.62; Mo 4.55 0.07 -6.61; Si 5.75 -1.15 5.57; N -6.90 -1.19 4.12; N 2.41 -3.54 6.99; N -4.41 0.25 6.95; Mo -4.53 2.66 -6.60; N -6.45 1.71 5.51; N 0.33 -2.07 8.39; N -2.07 1.27 8.34; Mo -6.37 3.95 -4.44; Si -5.13 -1.37 6.94; N -4.37 3.06 6.97; N 2.27 1.75 8.31; Si 4.19 -3.38 6.98; Si -1.43 -2.00 8.50; Si -1.04 2.70 8.39; Mo -5.43 -2.49 -6.59; Mo 5.45 -2.50 -6.62; Mo -0.01 1.36 -8.84; Si 2.95 0.15 8.46; Mo 0.91 -1.22 -8.84; Si -5.46 1.67 6.94; N 4.93 2.73 7.01; Mo -1.82 -1.21 -8.82; Mo -6.36 0.07 -6.59; Mo -2.72 1.36 -8.82; Mo 2.73 1.35 -8.83; N -2.11 -3.62 8.49; Mo 6.38 2.65 -6.61; Mo 3.63 -1.22 -8.83; Mo -0.91 3.95 -8.82; N -4.61 -2.27 8.34; N 4.72 0.27 8.60; Mo 1.81 3.91 -8.84; N -6.89 -1.16 7.01; N 4.74 -2.51 8.37; Mo -4.55 -1.22 -8.81; Si -3.86 -3.86 8.45; N 0.04 2.77 9.70; Si 1.30 -1.98 9.82; Si -2.63 0.49 9.78; N 2.30 -0.54 9.91; Si 1.74 2.62 9.70; Si 5.39 1.89 8.49; N -1.96 -1.23 10.01; Mo -3.62 3.94 -8.82; Si 5.80 -1.13 8.51; Mo -5.45 1.37 -8.84; Mo 5.44 1.35 -8.84; N -4.36 0.21 9.71; Mo 4.55 3.91 -8.84; N -6.49 1.70 8.37; N 2.46 -3.44 9.87; Mo 6.37 -1.22 -8.81; Si -5.02 -1.42 9.78; Mo -0.92 0.07 -11.05; N -4.30 2.91 9.85; Si 4.26 -3.26 9.86; Mo 1.81 0.04 -11.08; N 4.80 2.78 9.86; Si -5.47 1.59 9.77; Mo 0.89 2.64 -11.03; Mo -0.02 -2.50 -11.12; Mo -1.82 2.69 -11.07; Mo -3.66 0.08 -11.05; Mo -2.73 -2.46 -11.05; Mo 2.72 -2.56 -11.04; Mo 1.16 0.17 11.78; Mo 4.55 0.07 -11.04; Mo -1.53 0.11 11.90; Mo 3.64 2.60 -11.15; Mo -0.69 -2.34 11.78; N -6.75 -1.13 9.89; Mo 0.07 2.62 11.76; Mo 7.29 3.92 -8.82; Mo -4.55 2.68 -11.05; Mo 3.79 -0.07 11.66; Mo -2.59 2.70 11.75; Mo 3.06 2.74 11.76; Mo -3.41 -2.31 11.76; Mo 1.98 -2.62 12.03; Mo -5.44 -2.51 -11.00; Mo 5.48 -2.55 -10.98; Mo -4.39 0.22 11.96; Mo 6.39 2.65 -11.12; Mo 7.30 0.14 -11.01; Mo 4.78 -2.41 12.09; Mo -5.24 2.95 11.83; Mo 5.78 2.70 11.73; Mo -6.18 -2.34 11.85; Mo -7.12 0.14 11.74"}, "notes_on_the_results": {"doubts": ["Some forms at the interface were set aside, since their host stayed below the clean cell's energy without the guest. So that cell isn't its own lowest form.", "A form at the interface that relaxed about 0.1 eV lower isn't counted, since in it the host took a lower form of its own, whose gain isn't in that figure.", "A form at the interface that relaxed about 0.2 eV lower isn't counted, since in it the guest had moved into a grain."]}, "run_times": ["relaxations with the learned potential PET-MAD, which propose the guest's sites, 4 runs (128 to 202 atoms): 80 to 1,295 s each on 16 vCPUs (AMD EPYC, Intel Xeon).", "r²SCAN relaxation, 3 runs (128 to 129 atoms): 215 to 326 s each on 8 vCPUs (AMD EPYC).", "r²SCAN relaxation, in which at least one calculation stopped for want of memory: 594 s on 8 vCPUs (AMD EPYC).", "r²SCAN relaxation, 11 runs (129 to 203 atoms): 236 to 526 s each on 16 vCPUs (AMD EPYC).", "r²SCAN single point, with a search for lower electronic states, in the DFT code, 4 runs (128 to 202 atoms): 343 to 1,224 s each on 16 vCPUs (AMD EPYC, Intel Xeon).", "PBEsol stresses of the perfect crystal, for its lattice, in the DFT code (1 atoms): 5 s on 16 vCPUs (AMD EPYC).", "PBEsol single point, with a search for lower electronic states, in the DFT code, 7 runs (128 to 203 atoms): 28 to 42 s each on one H200.", "RPBE stresses of the perfect crystal, for its lattice, in the DFT code (1 atoms): 4 s on 16 vCPUs (AMD EPYC).", "RPBE single point, with a search for lower electronic states, in the DFT code, 7 runs (128 to 203 atoms): 18 to 41 s each on one H200.", "r²SCAN relaxation, 2 runs (202 to 203 atoms): 15 to 18 s each on one H100.", "r²SCAN relaxation, 10 runs (202 to 203 atoms): 16 to 32 s each on one H200.", "r²SCAN single point, with a search for lower electronic states, in the DFT code, 9 runs (202 to 203 atoms): 51 to 124 s each on one H200.", "r²SCAN relaxation, in which at least one calculation stopped for want of memory: 1,121 s on 16 vCPUs (AMD EPYC).", "r²SCAN relaxation (203 atoms): 2,269 s on 32 vCPUs (Intel Xeon).", "r²SCAN single point, with a search for lower electronic states, in the DFT code, in which at least one calculation stopped for want of memory: 323 s on 32 vCPUs (AMD EPYC).", "r²SCAN single point, with a search for lower electronic states, in the DFT code (203 atoms): 880 s on 60 vCPUs (AMD EPYC).", "PBEsol single point, with a search for lower electronic states, in the DFT code (203 atoms): 788 s on 32 vCPUs (AMD EPYC).", "RPBE single point, with a search for lower electronic states, in the DFT code (203 atoms): 762 s on 32 vCPUs (Intel Xeon)."]}